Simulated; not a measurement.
{"formula": "TiMoPt2", "space_group": "P4/mmm", "property": "relaxed structure and formation energy", "method": {"name": "r²SCAN", "program": "dft", "known_error": "On alloys and other crystals with few anions or none in our tests, it missed measured formation enthalpies by 0.05 eV per atom and volumes by 1.5% on average. Its competing phases and elements may have used any of our builds. Put on one zero, their energies agreed within 0.13 meV per atom in nine of ten, but about one magnetic run in fifty ended in another state."}, "notes": ["A learned potential took the relaxation's first steps, and DFT finished it. No distortion of lower symmetry was looked for, except any that an order of spins or orbitals brings, so the crystal may be unstable against one.", "The values with spin–orbit coupling rest on a further run, with no atom moved. All the others leave it out.", "The hull is built from a list of measured and predicted phases of these elements, in the same method. Most of those were relaxed by a learned potential and then loosely by DFT, which in a few left the potential's cell as it was.", "In our tests the cohesive energies of 22 transition metals missed by 0.4 eV per atom on average, and a compound carries its elements' errors in proportion.", "The states at the Fermi level are averaged over about 0.1 eV.", "The formation energy is relative to ω-Ti (lower in r²SCAN than its usual form), bcc Mo and fcc Pt.", "Our list of phases has no other structure of this formula, so none was compared."], "values": {"formation_energy_eV_per_atom": -0.652, "energy_above_hull_meV_per_atom": 88, "cohesive_energy_eV_per_atom": 6.07, "band_gap_eV": 0.0, "states_at_fermi_level_per_eV_per_atom": 0.52, "unenhanced_sommerfeld_coefficient_mJ_per_K2_per_mol_of_atoms": 1.22, "density_g_per_cm3": 14.66, "volume_Å3_per_atom": 15.12, "magnetic_order": "none", "formation_energy_with_spin_orbit_eV_per_atom": -0.648, "band_gap_with_spin_orbit_eV": 0.0, "states_at_fermi_level_with_spin_orbit_per_eV_per_atom": 0.52, "dimensions_of_bonding": 3, "is_polar": false, "nearest_neighbours_Å": {"Pt–Pt": 2.74, "Ti–Mo": 2.74}, "neighbours": {"Ti": "4 Mo at 2.74 Å and 8 Pt at 2.79 Å [cuboctahedron]", "Mo": "4 Ti at 2.74 Å and 8 Pt at 2.79 Å [cuboctahedron]", "Pt": "4 Pt at 2.74 Å, 4 Ti at 2.79 Å and 4 Mo at 2.79 Å [cuboctahedron]"}, "shortest_distances_of_other_pairs_Å": {"Ti–Ti": 3.88, "Mo–Mo": 3.88}, "lowest_mixture_of_other_formulas": [{"formula": "Ti3Pt5", "space_group": "Ibam", "share_of_atoms": 0.5, "formation_energy_eV_per_atom": -1.021, "structure_is_from": "the Materials Project"}, {"formula": "TiPt3", "space_group": "P6_3/mmc", "share_of_atoms": 0.25, "formation_energy_eV_per_atom": -0.919, "structure_is_from": "the Materials Project"}, {"formula": "Mo", "share_of_atoms": 0.25}], "energy_above_that_mixture_meV_per_atom": 88}, "structure": {"cell": {"a": 3.877, "c": 4.024}, "sites": [["Ti", "1a", 0, 0, 0], ["Mo", "1c", 0.5, 0.5, 0], ["Pt", "2e", 0, 0.5, 0.5]], "relaxed_in": "r²SCAN", "before_relaxation": {"source": "a calculated one from the Alexandria database", "space_group": "P4/mmm", "cell": {"a": 3.897, "c": 4.052}, "sites": [["Ti", "1a", 0, 0, 0], ["Mo", "1c", 0.5, 0.5, 0], ["Pt", "2e", 0, 0.5, 0.5]]}}, "notes_on_the_results": {"notes": ["No lower state came from starting with parallel or opposed spins. The first, coarse run had moments, which died in the relaxation."]}, "run_times": {"relaxation_and_ground_state": ["The learned potential PET-MAD, first guess at the structure, which DFT may not use (4 atoms): 14 s on 4 vCPUs (Intel Xeon).", "r²SCAN single point, 11 runs: from 4 s (4 atoms, 500 k-points, light settings) to 19 s (8 atoms, 250 k-points, spin-polarised, light settings) on 4 vCPUs (AMD EPYC), summing to 1.8 min.", "r²SCAN relaxation, 2 runs (4 atoms, 588 k-points, spin-polarised, 5 steps): 13 to 16 s each on 4 vCPUs (AMD EPYC).", "r²SCAN relaxation (4 atoms, 3,528 k-points, 4 steps): 9 s on 16 vCPUs (AMD EPYC).", "r²SCAN single point with band energies (4 atoms, 686 k-points, bands at 307 k-points): 12 s on 4 vCPUs (AMD EPYC).", "r²SCAN single point with density of states (4 atoms, 2,662 k-points): 16 s on 4 vCPUs (AMD EPYC).", "r²SCAN+SOC single point with density of states (4 atoms, 2,662 k-points): 17 s on 16 vCPUs (AMD EPYC).", "Together these used 19 vCPU-minutes."]}}